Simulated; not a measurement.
{"formula": "SrCl2", "space_group": "Fm-3m", "property": "the elastic constants, and the bulk, shear and Young's moduli", "method": {"name": "small strains, starting from the crystal as relaxed in vdW-DF-cx", "program": "VASP 6.6.1", "run_in": "vdW-DF-cx", "as_run": ["VASP strained the relaxed crystal, in vdW-DF-cx."], "in_general": "The cell is strained slightly along each independent direction, its atoms are relaxed, and the elastic constants are read from the stresses, in the ground state's own method and magnetic order. The moduli are Hill's means for a dense polycrystal at 0 K. They say how a perfect crystal gives at first, and nothing of when it yields or breaks. Our DFT code, VASP or ABINIT gives the forces and stresses, and our own scripts fit the constants to them. Outside our DFT code they also relax the atoms, and they correct VASP's stress for its cutoff."}, "notes": ["VASP strained the relaxed crystal, in vdW-DF-cx."], "values": {"bulk_modulus_in_GPa": 37, "shear_modulus_in_GPa": 15, "Young's_modulus_in_GPa": 39}, "structure": {"cell": {"a": 6.936}, "sites": [["Sr", "4a", 0, 0, 0], ["Cl", "8c", 0.25, 0.25, 0.25]], "relaxed_in": "vdW-DF-cx", "starting_structure": "a measured one from the Crystallography Open Database"}, "notes_on_the_results": {"notes": ["Elastic constants in GPa (atoms relaxed under strains of about 1%): C₁₁ = 72.8, C₁₂ = 19.5, C₄₄ = 9.8.", "A polycrystal, by Hill's mean: bulk modulus 37.3 GPa, shear modulus 14.8 GPa, Young's modulus 39.2 GPa, Poisson's ratio 0.32."]}, "run_times": {"this_calculation": ["The learned potential PET-OMat, finite-difference Hessian to precondition DFT's relaxation, 2 runs (3 atoms): 7 to 11 s each on 4 vCPUs (AMD EPYC).", "VASP, vdW-DF-cx relaxation in a fixed cell for the elastic constants, 2 runs (3 atoms, 6×6×6 k-mesh, 2 steps): 45 to 52 s each on 16 vCPUs (AMD EPYC).", "Together these used 27 vCPU-minutes."]}}